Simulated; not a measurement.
{"formula": "Rb2CePd3F12", "space_group": "R-3m", "property": "electric field gradients and quadrupole couplings", "method": {"name": "r²SCAN", "program": "dft", "known_error": "In our tests on 74 crystals, 83 quadrupole couplings of various elements lay typically 10% from the measured ones, and within 25% four times in five, though small ones can be far off."}, "notes": ["The gradients are for atoms at rest. Vzz is the tensor's principal value of largest size. A coupling is the size of eQVzz/h, for the isotope's tabulated quadrupole moment Q (Stone, IAEA, INDC(NDS)-0833, 2021). A site's number counts its element's sites in the structure's order.", "Spin–orbit coupling is left out, which can move the gradients at and beside Ce. In our tests it moved some heavy elements' by next to nothing, and Bi's in Bi₂Se₃ by over half.", "The remaining notes are on the crystal's structure and ground state.", "In our tests on compounds of Rh, Ir, Pd, Pt or Au with oxygen or a halogen, the gap in r²SCAN was typically 30 to 50% narrower than HSE06's, which may itself be too wide."], "structure": {"cell": {"a": 6.64, "c": 24.83}, "sites": [["Rb", "6c", 0, 0, 0.3762], ["Ce", "3a", 0, 0, 0], ["Pd", "9d", 0.5, 0, 0.5], ["F", "18h", 0.1438, 0.8562, 0.2], ["F", "18h", 0.1591, 0.8409, 0.9542]], "relaxed_in": "r²SCAN", "starting_structure": "a calculated one from the Alexandria database"}, "values": {"sites": {"Rb": {"Vzz_1e21_V_per_m2": -1.87, "asymmetry": 0.0, "Vzz_axis": "along c", "isotope": "87Rb", "quadrupole_coupling_size_MHz": 6.03, "highest_NQR_line_MHz": 3.02}, "Ce": {"Vzz_1e21_V_per_m2": 14.4, "asymmetry": 0.0}, "Pd": {"Vzz_1e21_V_per_m2": null}, "F1": {"Vzz_1e21_V_per_m2": -15.7, "asymmetry": 0.7}, "F2": {"Vzz_1e21_V_per_m2": 0.83, "asymmetry": 0.42}}}, "ground_state": {"method": "r²SCAN", "program": "dft", "energy_above_hull_meV_per_atom": 108, "magnetic_order": "none"}, "notes_on_the_results": {"notes": ["In 10²¹ V/m², Vzz comes out as −29.3 (asymmetry 0.07) at Pd. That isn't given as a value, since it's what is left of large parts that cancel, on which our codes have disagreed."]}, "run_times": {"this_property": ["r²SCAN single point with electric field gradients (18 atoms, 196 k-points): 78 s on 4 vCPUs (Intel Xeon)."]}}